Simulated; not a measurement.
{"formula": "GeTe", "space_group": "R3m", "property": "point defect", "of": {"defect": "Li on Ge's site"}, "method": {"name": "r²SCAN+rVV10 supercell at one k-point, searched from several starting structures in PBEsol, corrected for its size, and set against HSE06's band edges, with the energies of the states that are stable or nearly so from a larger supercell of 100 atoms", "program": "VASP 6.6.1, with our DFT code for the band edges and the permittivity, and pydefect 0.10.1 for the correction", "known_error": "Twenty-four acceptors' levels were 0.26 eV from measured ones on average, and mostly too deep; formation energies were 0.5 eV off for Schottky and Frenkel pairs, nearly all in halides, and a like calculation of neutral oxygen vacancies was 0.8 eV off; those tests had no larger supercell, with which 21 acceptors' error fell from 0.22 to 0.16 eV."}, "notes": ["Charges from +1 to −1 were calculated, in a supercell of 50 atoms whose images lie 10.8 Å apart. There, at one mean-value k-point, away from Γ, VASP relaxed 15 defect structures with PBEsol, and then, with r²SCAN+rVV10, the best at each charge that the defect held. A relaxation stops, often at its first step in the second functional, once it is predicted to gain under 4 meV more in the first or 8 meV in the second, and that gain is counted. One that runs out of steps may have up to 50 meV left. The size correction (after Kumagai and Oba) uses a static permittivity of 39 to 104 by axis.", "Only the nearest neighbours are listed, so longer bonds may be left out.", "The remaining notes are on the crystal's structure and ground state.", "A real form can lie above another if it is made at high pressure or temperature. DFT can also misrank two forms, as r²SCAN puts rutile above anatase, and hcp Co above bcc.", "Without spin–orbit coupling, a narrow gap in r²SCAN+rVV10 of a compound of Sb, Te, Hg or Tl can be too wide as well as too narrow."], "caution": "The crystal's structure or ground state is in some doubt; see the notes after the results.", "values": {"host_band_gap_eV": 0.73, "stable_charges": [0, -1], "transition_levels": [{"charges": "0/-1", "above_valence_band_eV": 0.0, "below_conduction_band_eV": 0.72, "kind": "shallow acceptor"}], "formation_energy_with_fermi_level_at_valence_band_top_eV": {"0": 0.09, "-1": 0.09}, "formation_energy_with_fermi_level_in_mid_gap_eV": -0.27, "growth_for_these_energies": {"favours_the_defect": "most", "chemical_potentials_from_elements_at_0_K_eV": {"Li": -1.75, "Ge": 0.0}, "in_equilibrium_with": ["solid LiGeTe₂ from the Materials Project"]}}, "structure": {"cell": {"a": 4.172, "c": 10.81}, "sites": [["Ge", "3a", 0, 0, 0], ["Te", "3a", 0, 0, 0.4677]], "relaxed_in": "r²SCAN+rVV10", "starting_structure": "a calculated one from the Materials Project"}, "ground_state": {"method": "r²SCAN+rVV10", "program": "our DFT code", "energy_above_hull_meV_per_atom": 24, "magnetic_order": "none"}, "notes_on_the_results": {"notes": ["Aligned by the mean electrostatic potential, HSE06's valence-band top lies 0.09 eV below r²SCAN+rVV10's, and its conduction-band bottom 0.12 eV above r²SCAN+rVV10's, whose gap is 0.52 eV with the supercell's settings. These values leave out spin–orbit coupling, which narrows the ground state's gap by 0.08 eV. Unless it is said below, a deep level stays put while those edges move, so its depth changes by that edge's shift.", "With r²SCAN+rVV10, VASP also relaxed the states that are stable or nearly so in a larger supercell, of 100 atoms whose images lie 14.0 Å apart, and corrected them likewise. That changed their energies by −0.09 eV at −1. The results include those changes, while the structures and any other state's energy are the first cell's. Counting from the valence-band top, the first cell alone gave (0/−1) shallow, under 0.01 eV from the valence-band top by a hydrogen-like model.", "The level (0/−1) is shallow: no deeper state of its hole was found by a search that began in PBEsol, and a hydrogen-like model with a calculated band mass of 0.18 free-electron masses binds it by under 0.01 eV.", "At a charge of −1, it has 6 Te at 2.84 to 3.20 Å, where Ge had 6 Te at 2.81 to 3.23 Å.", "With the Fermi level less than 0.64 eV below the conduction-band bottom its energy is below zero, so it would form until it had pushed the Fermi level back.", "The remaining notes are on the crystal's structure and ground state.", "The crystal lies 24 meV per atom above another structure of this formula, one from Alexandria in space group R-3m, whose strongest bonds, judged by their lengths, form layers."]}, "run_times": {"this_property": ["Our DFT code, r²SCAN single point, 2 runs (2 atoms): 4 s (9×9×9 k-mesh) and 7 s (196 k-points) on 4 vCPUs (Intel Xeon).", "Our DFT code, r²SCAN single point with band energies, 4 runs (2 atoms): from 4 s (432 k-points, bands at 45 k-points) to 12 s (432 k-points, bands at 249 k-points) on 4 vCPUs, summing to 24 s.", "Our DFT code, HSE06 single point with band energies (2 atoms, 7×7×7 k-mesh, bands at 8 k-points): 24 s on 16 vCPUs (AMD EPYC).", "Our DFT code, r²SCAN DFPT Γ-point phonons, permittivity and Born charges with their ground state (2 atoms, 9×9×9 k-mesh, 18×18×18 k-mesh for the density and further k-points of its own for the field's response): 2.0 min on 4 vCPUs (AMD EPYC).", "pydefect, finite-size charge corrections, 15 runs: 2 to 3 s each on 4 vCPUs, summing to 31 s.", "Its runs, timed or not, include those on the perfect crystal, and any on an element, but not those behind its hull of competing phases."]}}